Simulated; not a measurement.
{"formula": "Nb", "space_group": "Im-3m", "property": "sound speeds, the Debye temperature, and rough estimates of the thermal conductivity", "method": {"name": "Christoffel's equation for sound, starting from the crystal as relaxed in LDA", "program": "dft", "run_in": "LDA", "by_quantity": ["Debye temperature, longitudinal speed of sound, transverse speed of sound: LDA, from the elastic constants"], "in_general": "The elastic constants, from strained cells in the ground state's own method, give the speeds and the Debye temperature. Cahill's model gives the conductivity of a glass, and Slack's formula a rough one for the crystal, with no scattering calculated and the anharmonicity guessed from Poisson's ratio. In our test on 51 measured crystals, with r²SCAN's elastic constants, Slack's was typically off by a factor of 2.6, either way. The ground state's own program gives the stresses. Our own scripts fit the elastic constants to them, and apply the published formulas."}, "values": {"longitudinal_sound_speed_of_a_polycrystal_in_km/s": 4.97, "shear_sound_speed_of_a_polycrystal_in_km/s": 1.6, "Debye_mean_of_the_sound_speeds_in_km/s": 1.68, "highest_sound_speed_in_any_direction_in_km/s": 5.53, "lowest_sound_speed_in_any_direction_in_km/s": 1.06, "acoustic_impedance_of_a_polycrystal_in_MRayl": 44.8, "Debye_temperature_from_the_elastic_constants_in_K": 194, "least_lattice_thermal_conductivity_at_300_K_by_Cahill's_model_in_W/(m_K)": 0.62, "lattice_thermal_conductivity_at_300_K_by_Slack's_formula_in_W/(m_K)": null}, "structure": {"cell": {"a": 3.247}, "sites": [["Nb", "2a", 0, 0, 0]], "relaxed_in": "LDA", "starting_structure": "a measured one from the Crystallography Open Database"}, "notes_on_the_results": {"notes": ["Sound, from the elastic constants by the DFT code's LDA: in a polycrystal 4.97 km/s lengthwise and 1.60 in shear, from a bulk modulus of 192 GPa, a shear modulus of 23.2 GPa and a density of 9.01 g/cm³. Its acoustic impedance is 44.8 MRayl.", "The three waves' speeds in km/s are 5.53, 1.06 and 1.06 along a. Over all directions they range from 1.06 to 5.53.", "Debye temperature: 194 K, from a mean speed of 1.68 km/s, which is over the single crystal's directions and weights the slowest waves most.", "Cahill's model gives 0.62 W/(m K) at 300 K for the conductivity that its lattice would have as a glass, which is roughly the least that it could have.", "In LDA it is a metal, whose electrons carry and scatter heat, so Slack's estimate is left out."]}, "run_times": {"this_calculation": ["LDA relaxation in a fixed cell for the elastic constants, 2 runs (1 atom, 29×29×29 k-mesh, 1 step): 8 to 11 s each on 4 vCPUs (AMD EPYC)."]}}